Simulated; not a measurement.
{"formula": "RbBeInCl4", "space_group": "P2_1/m", "property": "spin–orbit splittings at the band edges", "method": {"name": "r²SCAN with spin–orbit coupling", "program": "dft", "known_error": "In our tests on 11 semiconductors with no atom heavier than tellurium, r²SCAN's split-off energies were typically 5% under the measured ones (in Carrier and Wei, arXiv:cond-mat/0403409), while its gaps are usually too narrow, and its spin splittings have had only one test against measurement (Sakano et al., arXiv:1205.3005)."}, "notes": ["The bands, and so the gap, were made self-consistent with spin–orbit coupling, with no atom moved.", "The crystal has an inversion, which with time reversal keeps every level twofold, so no band's spins are split.", "Coordinates of k are in the reciprocal axes of the conventional cell.", "The remaining notes are on the crystal's structure and ground state.", "The gap of a halide in r²SCAN+rVV10 is typically 25 to 35% too narrow, by our tests."], "values": {"r²SCAN_gap_without_the_coupling_eV": 4.2, "r²SCAN_gap_with_the_coupling_eV": 4.17, "valence_top_at": "near k = (0.5, 0.42, 0)", "conduction_bottom_at": "zone-boundary point k = (0, 0, 0.5)", "valence_spin_splitting_meV": 0, "valence_spin_splitting_coefficient_α_eV_Å": 0, "conduction_spin_splitting_meV": 0, "conduction_spin_splitting_coefficient_α_eV_Å": 0}, "structure": {"cell": {"a": 6.557, "b": 6.725, "c": 8.986, "beta": 108.33}, "sites": [["Rb", "2e", 0.2124, 0.25, 0.0271], ["Be", "2e", 0.8295, 0.25, 0.2344], ["In", "2e", 0.3042, 0.25, 0.5766], ["Cl", "2e", 0.6076, 0.25, 0.3466], ["Cl", "2e", 0.6927, 0.25, -0.0033], ["Cl", "4f", -0.0256, 0.5091, 0.7027]], "relaxed_in": "r²SCAN+rVV10", "starting_structure": "a calculated one from the Alexandria database"}, "ground_state": {"method": "r²SCAN+rVV10", "program": "dft", "energy_above_hull_meV_per_atom": 8, "magnetic_order": "none"}, "notes_on_the_results": {"notes": ["Without the coupling, neither edge is a threefold level that lies clear of the other bands, so no split-off energy is given."]}, "run_times": {"this_property": ["r²SCAN single point, 2 runs (14 atoms): 11 s (24 k-points) and 21 s (96 k-points) on 4 vCPUs (AMD EPYC).", "r²SCAN single point with band energies, 2 runs (14 atoms, 24 k-points): 4 s (bands at 45 k-points) and 14 s (bands at 86 k-points) on 16 vCPUs.", "r²SCAN single point with band energies (14 atoms, 24 k-points, bands at 27 k-points): 22 s on 4 vCPUs (Intel Xeon).", "r²SCAN+SOC single point with band energies (14 atoms, 24 k-points, with a search for the band edges over many further k-points): 16 s on 16 vCPUs (Intel Xeon).", "Together these used 13 vCPU-minutes."]}}